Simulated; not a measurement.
{"property": "capture of carriers at a defect's level", "host": "Hf₀.₅Zr₀.₅O₂ in hafnia's polar orthorhombic form, with Hf and Zr in alternate (001) planes", "formula": "HfZrO4", "space_group": "Pc", "defect": "F on a site of O next to La on a site of Hf", "symbol": "F_O–La_Hf", "level": "(-1/-2)", "lies_on": "site 1 of O's 4 kinds (1 Hf and 2 Zr at a mean 2.11 Å in the crystal)", "series": ["Capture at the levels of F_O–La_Hf in Hf₀.₅Zr₀.₅O₂ in hafnia's polar orthorhombic form, with Hf and Zr in alternate (001) planes", "Capture at the (-1/-2) level of F_O in Hf₀.₅Zr₀.₅O₂ in hafnia's polar orthorhombic form, with Hf and Zr in alternate (001) planes, alone and with a neighbouring defect", "Capture at the (-1/-2) level of La_Hf in Hf₀.₅Zr₀.₅O₂ in hafnia's polar orthorhombic form, with Hf and Zr in alternate (001) planes, alone and with a neighbouring defect"], "method": "Every value is calculated by DFT, and not measured, in our plane-wave PAW DFT code. Each is under its method's name: the screened hybrid HSE06; DD-r²SCAN, which is r²SCAN with a share of 1/ε∞ = 0.205 of unscreened exact exchange; the middle-range hybrid HISS; or plain r²SCAN, whose gap is too narrow. The cell has 144 sites, on r²SCAN's lattice, with one mean-value k-point and smooth cutoffs centred on 510 eV (HSE06 and HISS) and 570 eV (DD-r²SCAN and r²SCAN). Each charge's start came from a search of many sites, shapes and spins in r²SCAN and HSE06, on an earlier build. HSE06 relaxed those starts. To find two states that a downhill path joins, one charge's structure is then given the other charge and relaxed. Each method relaxed both states at those spins, and followed each along the line through the minima, with closed shells kept unpolarised. Lower electronic states were searched for at both minima's structures, and not at the other points. The points take a looser SCF tolerance than the default, which moved a test's energy by under 0.2 meV. Where the carrier leaves its orbital on the defect, the difference of the two curves is extended as a straight line. Levels have Kumagai and Oba's correction (Phys. Rev. B 89, 195205), and count from that method's own band edges. The ions beyond the cell are added, as a second vibration that a point charge displaces, to the relaxation energies, Huang–Rhys factors, light, barriers and cross-sections. Cross-sections follow Alkauskas, Yan and Van de Walle (Phys. Rev. B 90, 075202), on each method's anharmonic curves. All take HSE06's electron–phonon coupling with the bands within 26 meV of the edge, uncorrected for the cell's charge, and a point charge's Sommerfeld factor at HSE06's harmonic mean mass. That analysis is by our own code. There is no spin–orbit coupling, dispersion term, vibrational entropy or narrowing of the gap by vibrations.", "lab_check": {"result": "This kind missed most of the marks that were set before it was compared with measurements. Only its levels passed. The figures are HSE06's, mostly for Si, Ge and GaN, and no gate oxide or silicon nitride was checked.", "levels": "Passed in HSE06 and DD-r²SCAN, and missed in the other two. 55 of 57 were found, and missed by 0.13 eV on average (10% of the gap), and by up to 0.67. DD-r²SCAN's missed by 0.13, HISS's by 0.18 and r²SCAN's by 0.28. Differences within a host missed by 0.14 eV, which is 90% of their mean size, though those over 0.2 eV had the right sign in 93% of pairs. The only three in oxides (Ga₂O₃ and ZnO) were all about 0.4 eV too shallow (34 to 71% of their depth). HSE06's gaps of GaN and AlN are 8% too narrow, and the other hybrids' 5 to 16% too wide. Oxides' gaps may be further off.", "relaxation_energies": "Missed. 20 were too large by 0.17 eV on average (53% of the measured mean), as an offset and not a factor, and the other hybrids' were larger still. In GaN about 0.07 eV of that comes from how the measured ones are defined. Changes within a host were good to 28%, and those over 0.1 eV had the right sign in 96% of pairs. Ten phonon energies were 37% too low, largely as they leave out the ions beyond the cell.", "light": "Missed. All 16 energies were too low, by 0.45 eV on average (17%; DD-r²SCAN's missed by 12% and HISS's by 11%) and by up to 1.3 in ZnO, though changes over 0.2 eV within a host all had the right sign. Ten widths in GaN were within 11% on average, but their order was unreliable.", "cross_sections": "Missed badly. 30 of 44 got a value. The 16 that release under three times their relaxation energy were off by a median factor of 10, and by up to 10⁵. The other 14 were off by a median factor of about 6,000, and by up to 10¹⁰ or more, nearly all too low, as were all 7 at attractive centres.", "barriers": "Missed. The cross-sections' own had a value for only 11, which missed by 0.02 eV on average, or as much as their size. Of the 16 classical barriers on the curves, 8 were under 0.1 eV, and the rest were 0.12 to 2.3 eV. So a high barrier or a small cross-section here doesn't show that the real capture is slow."}, "known_error": "A random sample, of 69 levels of 25 defects, was repeated in HSE06 in a cell about twice as large, at one k-point. In gaps over 2 eV the levels moved by 0.3% of the gap on average, the relaxation energies by 1.5% of their mean and the barriers by 5% of theirs. In narrower gaps those were 1.3%, 7% and 27%, the last mostly in a few cases. Cross-sections typically moved under twofold, but at worst by over 10⁵ (in Ge). By the later, fuller set of those repeats, about one in nine distances between the minima, and one in seven Huang–Rhys factors, moved by 10% or more. Searching 26 crossings in all coordinates changed their barriers by about 20% of their mean, and lowered 5 by over 0.1 eV. In a small cell, VASP's HSE06 repeated 172 sums of the two relaxation energies to 0.3% of their mean in the wider gaps, and to 0.5% in the narrower. In one more it ended in another electronic state, and was 55% higher. A barrier that rests on an extended curve is rough. Searching 61 defects again, with three times the random moves, found a lower state at 7 of their 183 stable charges (4%).", "definitions": "Q is the mass-weighted distance along the straight line from the higher charge's minimum (x = 0) to the lower's (x = 1). A charge's relaxation energy is its energy at the other's structure above its own minimum. Its phonon energy is from the cell's curvature along Q about that minimum, and its Huang–Rhys factor counts the phonons in its relaxation. A barrier on the curves is the least classical energy at which the two states meet, with the carrier at its band's edge. Tunnelling or a crossing off the line can make a real activation energy far lower, and a repulsive centre's field adds to it. Marcus's is (released − λ)²/4λ, for the mean relaxation energy λ, where the two are within twofold. A capture is inverted if it releases more than the final charge's relaxation energy. Light's energies are vertical ones, between the level and that band's edge. They're given where they lie in the gap and both charges keep the carrier on the defect, and don't show that it glows. A width is at half height, for a Gaussian. It takes one vibration along the line for all those in the cell, and so is narrower than they would give wherever soft and stiff ones both take part. A cross-section is for direct capture by many phonons alone, into one final structure, and is the coefficient over √(3kT/m), with the density-of-states mass. It leaves out capture through excited or hydrogen-like states, other vibrations, Auger capture and light, so a real one can be far larger. The carrier is taken to be in its band, though many oxides trap holes by themselves. A host's atom between the sites, with an empty site beside it, has sometimes just swung aside by about 1 Å, with its bonds whole. A small v is a vacancy.", "notes_with_values_in_HSE06_unless_they_name_another_method": ["In this host HSE06 traps a hole with no defect, about 0.35 eV from its band's edge. So a defect binds one only by as much as its level is deeper than that.", "Some of these results are doubtful; see the notes after them."], "band_gap_eV": {"HSE06": 5.62, "DD-r²SCAN": 6.33, "HISS": 6.49, "r²SCAN": 4.47}, "level_above_valence_band_eV": {"HSE06": 5.28, "DD-r²SCAN": 5.74, "HISS": 6.1, "r²SCAN": 4.44}, "distance_between_the_minima_u½Å": {"HSE06": 2.9, "DD-r²SCAN": 2.92, "HISS": 3.16, "r²SCAN": 3.22}, "longest_move_of_an_atom_Å": {"HSE06": 0.2, "DD-r²SCAN": 0.19, "HISS": 0.19, "r²SCAN": 0.24}, "part_of_each_relaxation_energy_from_ions_beyond_the_cell_eV": 0.29, "states": [{"charge": -1, "net_spin_μB": 1, "structure_in_HSE06": "One F lies 0.35 Å from a 3-fold site of O, with 2 Zr at 2.16 to 2.18 Å, 1 La at 2.44 Å and 5 O at 2.59 to 2.77 Å. One La lies on a 7-fold site of Hf, with 7 O at 2.21 to 2.82 Å and 1 F at 2.44 Å. Those two atoms are 2.44 Å apart.", "relaxation_energy_eV": {"HSE06": 1.03, "DD-r²SCAN": 1.05, "HISS": 1.1, "r²SCAN": 0.98}, "phonon_energy_meV": {"HSE06": 25, "DD-r²SCAN": 25, "HISS": 23, "r²SCAN": 23}, "Huang_Rhys_factor": {"HSE06": 33.0, "DD-r²SCAN": 34.0, "HISS": 39.0, "r²SCAN": 34.0}}, {"charge": -2, "net_spin_μB": 0, "structure_in_HSE06": "One F lies 0.38 Å from a 3-fold site of O, with 2 Zr at 2.18 Å, 1 La at 2.46 Å and 5 O at 2.57 to 2.77 Å. One La lies on a 7-fold site of Hf, with 7 O at 2.22 to 2.60 Å and 1 F at 2.46 Å. Those two atoms are 2.46 Å apart.", "relaxation_is_a_rough_one_from_an_extended_curve_in": "r²SCAN", "relaxation_energy_eV": {"HSE06": 0.83, "DD-r²SCAN": 0.89, "HISS": 1.06, "r²SCAN": 0.85}, "phonon_energy_meV": {"HSE06": 29, "DD-r²SCAN": 30, "HISS": 32, "r²SCAN": 25}, "Huang_Rhys_factor": {"HSE06": 22.0, "DD-r²SCAN": 24.0, "HISS": 28.0, "r²SCAN": 26.0}}], "electron_capture": {"reaction": "F_O–La_Hf(-1) + e⁻ → F_O–La_Hf(-2)", "centre": "repulsive", "energy_released_eV": {"HSE06": 0.34, "DD-r²SCAN": 0.6, "HISS": 0.4, "r²SCAN": 0.02}, "barrier_rests_on_an_extended_curve_in": "r²SCAN", "barrier_on_the_curves_eV": {"DD-r²SCAN": 0.03}, "Marcus's_barrier_eV": {"HSE06": 0.09, "DD-r²SCAN": 0.04, "HISS": 0.11, "r²SCAN": 0.22}, "absorbed_light_that_frees_the_carrier_eV": {"HSE06": 1.37, "DD-r²SCAN": 1.65, "HISS": 1.5, "r²SCAN": 1.01}, "direct_multiphonon_cross_section_at_300_K_cm²": {"HSE06": 5.9e-18, "DD-r²SCAN": 7e-17, "HISS": 1.8e-18, "r²SCAN": 4.4e-20}, "its_range_among_the_hybrids_in_decades": 1.6, "in_HSE06": {"coupling_eV_per_u½Å": 0.024, "coupling_taken_at": "F_O–La_Hf(-2)", "Sommerfeld_factor_at_300_K": 0.015, "coefficient_at_300_K_cm³_per_s": 5.2e-11, "cross_section_cm²": {"150 K": 4.9e-19, "450 K": 2e-17}, "its_activation_energy_near_300_K_eV": 0.09}}, "hole_capture": {"reaction": "F_O–La_Hf(-2) + h⁺ → F_O–La_Hf(-1)", "centre": "attractive", "energy_released_eV": {"HSE06": 5.28, "DD-r²SCAN": 5.74, "HISS": 6.1, "r²SCAN": 4.44}, "barrier_on_the_curves_eV": {"HSE06": "over 2.5", "DD-r²SCAN": "over 2.5", "HISS": "over 2.5", "r²SCAN": "over 2.5"}, "Marcus's_barrier_eV": {"HSE06": "over 2.5", "DD-r²SCAN": "over 2.5", "HISS": "over 2.5", "r²SCAN": "over 2.5"}, "emitted_light_eV": {"HSE06": 4.25, "DD-r²SCAN": 4.68, "HISS": 4.99, "r²SCAN": 3.46}, "its_width_at_0_K_eV": {"HSE06": 0.5, "DD-r²SCAN": 0.51, "HISS": 0.51, "r²SCAN": 0.48}, "doubts_on_the_cross_section": "In HSE06 the capture releases over three times its relaxation energy, where one vibration gives far too little, and other routes usually take over. An attractive centre often captures much faster through its hydrogen-like states.", "direct_multiphonon_cross_section_at_300_K_cm²": {"HSE06": "under 1e-24", "DD-r²SCAN": "under 1e-24", "HISS": "under 1e-24", "r²SCAN": "under 1e-24"}, "in_HSE06": {"coupling_eV_per_u½Å": 0.01, "coupling_taken_at": "F_O–La_Hf(-2)", "Sommerfeld_factor_at_300_K": 18.0}}, "agreement_between_methods": {"the_level_lies": {"in the gap's upper half": "HSE06, DD-r²SCAN, HISS and r²SCAN"}, "the_lower_barrier_on_the_curves_is": {"the electron's": "HSE06, DD-r²SCAN, HISS and r²SCAN"}, "the_electron's_capture_is": {"not inverted": "HSE06, DD-r²SCAN, HISS and r²SCAN"}, "the_hole's_capture_is": {"inverted": "HSE06, DD-r²SCAN, HISS and r²SCAN"}, "range_of_λ_among_the_hybrids_as_percent_of_its_mean": 16}, "atoms_in_HSE06": {"orbital_that_takes_the_carrier": "By Löwdin's projections at x = 0.5 and one k-point, which can make like atoms differ, it has 36% on Zr1 (mostly d), 19% on Hf1 (mostly d) and 15% on Zr4 (mostly d), and 24% on the half of the atoms that is furthest from the defect.", "bonds_and_near_distances_that_change_most_Å_from_-1_to_-2": ["O8–La1 2.818 → 2.598", "O10–Zr1 2.404 → 2.589", "Hf1–O13 2.149 → 2.241", "Zr3–O2 2.199 → 2.283", "O12–Zr3 2.148 → 2.228", "O11–Zr1 2.155 → 2.218"], "columns": "atom | place at x = 0, in Å from the defect's middle | move to x = 1, in Å | moments at x = 0 and 1, in μB | Bader charges likewise", "nearest_atoms": ["F1 | 0.34 0.47 1.07 | 0.00 0.01 0.04 | 0.01 0.00 | -0.82 -0.83", "La1 | -0.34 -0.47 -1.07 | -0.01 0.02 0.02 | 0.01 0.00 | 2.20 2.20", "Zr1 | -0.74 2.27 1.58 | -0.12 -0.04 0.04 | 0.45 0.00 | 2.41 2.18", "Zr2 | 2.19 -0.60 1.54 | 0.00 0.01 0.00 | 0.00 0.00 | 2.73 2.73", "O1 | -1.22 1.34 -1.99 | -0.04 -0.04 -0.09 | 0.00 0.00 | -1.35 -1.35", "O2 | -1.70 -1.71 0.31 | 0.01 -0.01 0.01 | 0.00 0.00 | -1.37 -1.36", "O3 | 1.63 0.55 -1.90 | 0.00 0.00 0.00 | 0.00 0.00 | -1.36 -1.37", "O4 | -1.94 -1.68 -2.41 | 0.00 0.01 0.01 | 0.00 0.00 | -1.38 -1.38", "O5 | 0.93 -2.03 -2.41 | 0.00 0.00 0.00 | 0.00 0.00 | -1.39 -1.39", "O6 | 1.12 -1.91 0.29 | 0.01 0.01 0.00 | 0.00 0.00 | -1.38 -1.38", "O7 | 1.55 0.42 3.36 | 0.02 -0.02 0.02 | 0.00 0.00 | -1.38 -1.38", "O8 | -2.19 0.96 0.50 | 0.11 -0.07 -0.15 | 0.04 0.00 | -1.40 -1.41", "O9 | 2.89 1.11 0.71 | 0.01 0.00 0.00 | 0.00 0.00 | -1.37 -1.38", "O10 | 1.00 3.13 0.16 | 0.04 0.03 -0.04 | 0.01 0.00 | -1.39 -1.39", "O11 | 0.83 3.15 2.76 | 0.00 -0.02 -0.02 | 0.01 0.00 | -1.39 -1.39", "Zr3 | -3.18 -0.57 1.45 | 0.01 0.11 0.06 | 0.01 0.00 | 2.73 2.68", "O12 | -4.26 -1.92 0.18 | 0.01 0.04 0.01 | 0.00 0.00 | -1.39 -1.39", "Hf1 | -2.86 2.16 3.99 | 0.00 0.01 -0.08 | 0.12 0.00 | 2.70 2.48", "Zr4 | -3.20 4.47 1.47 | 0.00 -0.07 0.02 | 0.11 0.00 | 2.68 2.60", "O13 | -2.35 1.15 5.81 | 0.00 -0.01 0.02 | 0.00 0.00 | -1.37 -1.36"]}, "curves_in_HSE06": {"columns": "x | Q in u½Å | the cell's energy in eV above its own minimum, of F_O–La_Hf(-1) | of F_O–La_Hf(-2). Brackets mark a point that the curve leaves out, as one charge's electrons are changing their state there or before it, and a dash one that wasn't obtained.", "points": ["-1.98 | -5.75 | 2.778 | –", "-1.43 | -4.15 | 1.379 | –", "-0.97 | -2.83 | 0.624 | (1.215)", "-0.46 | -1.34 | 0.133 | (0.825)", "0.00 | 0.00 | 0.000 | 0.545", "0.25 | 0.73 | 0.041 | 0.360", "0.50 | 1.45 | 0.170 | 0.181", "0.75 | 2.18 | 0.399 | 0.050", "1.00 | 2.90 | 0.740 | 0.000", "1.43 | 4.15 | 1.618 | 0.174", "1.78 | 5.18 | 2.658 | 0.622", "2.15 | 6.24 | 4.054 | 1.416", "2.52 | 7.33 | 5.843 | 2.613"]}, "host_crystal": {"primitive_cell_Å": ["0.0000 5.0511 0.0000", "-0.0077 0.0000 5.0781", "5.2654 0.0000 -0.0080"], "supercell_matrix": [[-2, 1, -1], [1, -2, -1], [-1, -2, 1]], "nearest_image_Å": 12.5, "means_over_directions_in_r²SCAN": {"optical_permittivity": 4.88, "static_permittivity": 23.6, "mean_longitudinal_optical_phonon_meV": 83}, "masses_of_one_band_and_valley_in_HSE06": {"electron": {"density_of_states": 1.8, "harmonic_mean": 1.8}, "hole": {"density_of_states": 2.5, "harmonic_mean": 1.7}}}, "notes_on_the_results": {"notes_with_values_in_HSE06_unless_they_name_another_method": ["At the other charge's structure F_O–La_Hf(-2) has a lower electronic state than the one whose values are given: by 0.08 eV in HSE06 (net spin 0 μB), 0.13 eV in DD-r²SCAN (net spin 2 μB) and 0.24 eV in HISS (net spin 2 μB)."]}, "run_times": ["HSE06 relaxation and search for lower electronic states in our DFT code, 3 runs (144 atoms): 39 to 48 s each on one H100.", "HSE06 in our DFT code: both charges' relaxations, the points of both curves, and the searches for lower electronic states (144 atoms): 259 s on one H100.", "HSE06 relaxation of the perfect supercell, and band edges in the primitive cell, in our DFT code (144 atoms): 24 s on one H200.", "HSE06 electron–phonon couplings with the band edges in our DFT code (144 atoms): 66 s on one H100.", "DD-r²SCAN in our DFT code: both charges' relaxations, the points of both curves, and the searches for lower electronic states (144 atoms): 364 s on one H100.", "DD-r²SCAN relaxation of the perfect supercell, and band edges in the primitive cell, in our DFT code (144 atoms): 31 s on one H200.", "HISS in our DFT code: both charges' relaxations, the points of both curves, and the searches for lower electronic states (144 atoms): 343 s on one H100.", "HISS relaxation of the perfect supercell, and band edges in the primitive cell, in our DFT code (144 atoms): 34 s on one H200.", "r²SCAN in our DFT code: both charges' relaxations, the points of both curves, and the searches for lower electronic states (144 atoms): 1,212 s on 32 vCPUs (Intel Xeon 6975P-C).", "r²SCAN relaxation of the perfect supercell, and band edges in the primitive cell, in our DFT code (144 atoms): 30 s on 32 vCPUs (AMD EPYC)."]}